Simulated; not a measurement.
{"material": "amorphous SiO₂/largely crystalline HfO₂ with an oxide layer of 75% La and 25% Al", "family": "dipole layers between amorphous silica and largely crystalline hafnia", "design": {"dopant": "La", "codopant": "Al", "share": 25}, "added_cations_1e14_per_cm2": {"Al": 1.81, "La": 5.44}, "method": "Learned potentials made this structure. NEP89 quenched the two films, and PET-MAD relaxed them, and then, with every mass set to 25 u, melted the middle of the stack at 5000 K, held it at 3200 K for 4.5 ps, cooled it to 1400 K in 9 ps and then to 100 K, and relaxed it. r²SCAN at 500 eV (PAW, Γ point, dipole correction) then relaxed it for up to 12 steps, towards 0.12 eV/Å. Atoms tagged 0 stayed where the potentials put them, and those tagged 2 moved as one body. The undoped stacks' and crystalline oxides' values were calculated beforehand in the DFT code, with the same PAW files. A threshold shift is the vacuum step of a blank, which is the same stack with a layer of HfO₂, less this stack's.", "check_against_measurements": "This method missed its check: for six elements, differences between mean shifts were 0.32 V off, where 0.25 was allowed and predicting no change gives 0.44. That supports a large change's direction, and not its size. The other quantities are unchecked. Measured with Al alone, in other stacks: +40 mV for each 10¹⁴/cm² (Suarez-Segovia et al., IEEE Electron Device Letters), and +0.12 V for 0.56 nm of its oxide (Zheng et al., IEEE Transactions on Electron Devices, 2022).", "limits": "There is no silicon channel, gate metal or fixed charge, and the layer was put at the interface by hand. The potentials have no explicit long-range electrostatics. PET-MAD's energies favour large dipoles more than r²SCAN's do, so it probably exaggerates differences between layers. The slab's free faces can set its gap. The melt's height is fixed by an assumed volume for each oxide, which the added thickness mostly repeats.", "note": "This is one small glass. Its step scatters from glass to glass by 0.6 to 1.2 V, depending on the layer, so only the mean of many is a prediction. A state's shares are as the DFT code divides it among the atoms, and another division would give other shares.", "zero_of_the_shifts": "The blank only adds HfO₂ to HfO₂, which should shift nothing, yet its vacuum step lies 0.26 ± 0.05 V from that of the stack with no layer, for an unknown cause. So the zero of these shifts is unsure by about that much, and those from the blank were mostly more negative than the measured ones.", "threshold_shift_of_all_cells_V": {"mean": -0.486, "standard_error": 0.073, "cells": 128, "mean_from_the_stack_with_no_layer": -0.221}, "r2SCAN": {"vacuum_step_hafnia_less_silica_eV": -1.585, "slab_gap_eV": 4.126, "highest_filled_state_shares": {"O": 0.95, "Si": 0.0, "Hf": 0.02, "La": 0.02, "Al": 0.0}, "lowest_empty_state_shares": {"O": 0.43, "Si": 0.0, "Hf": 0.56, "La": 0.0, "Al": 0.0}, "threshold_shift_V": -0.095, "largest_force_left_eV_per_angstrom": 0.058, "dopants": {"Al": {"effective_coordination_number": 3.99, "oxygen_bond_angstrom": 1.769, "share_of_its_oxygens_on_Si": 0.0, "share_of_its_oxygens_on_Hf": 1.0}, "La": {"effective_coordination_number": 6.04, "oxygen_bond_angstrom": 2.457, "share_of_its_oxygens_on_Si": 0.41, "share_of_its_oxygens_on_Hf": 0.69}}, "Si_O_Si_bridges": 43, "oxygens_on_one_Si": 10, "O_O_bonds": 0}, "structure_from_the_learned_potentials": {"cell_angstrom": [10.5, 10.5, 29.0], "elements": "O O Si O O Si O Si Si O O O Si O O O O O O O O O O Si O O O O O Si Si O Si Si O O O O Si O O O O Si Si O Si Si Si O O Si Si O Si O O O Si O O O Si O Si O O Si O O O Si O O Hf O O O Hf O Hf O O O O O O Hf O O Hf O O O O O Hf O Hf O Hf O Hf O Hf Hf O Hf Hf Hf O Hf O O Hf O O Hf O Hf O Hf O O O O O O O O Hf Hf O Hf O O O O Hf O Hf O O O O La O O La Al La O La O O O La O O Al O O O La", "tags": "10111001000001111011110001100110010111100010001010000010110100100001101012122121121112211211112112221122221222212121212211221221111211122221121211111111111111111111", "positions_angstrom": [[6.947, 7.296, 11.384], [4.267, 9.809, 8.637], [2.08, 1.229, 11.742], [9.636, 3.35, 13.647], [0.612, 1.916, 11.732], [1.011, 0.326, 6.59], [6.202, 9.382, 6.716], [7.577, 0.279, 11.905], [4.406, 6.244, 7.058], [1.91, 1.123, 5.488], [3.037, 5.492, 7.449], [6.726, 3.792, 5.029], [10.164, 8.204, 6.477], [1.182, 6.489, 9.714], [8.173, 9.543, 11.002], [1.954, 10.224, 12.426], [8.744, 3.253, 11.281], [7.624, 4.59, 7.447], [2.121, 8.996, 10.157], [8.292, 8.546, 18.866], [1.336, 1.492, 14.911], [2.693, 0.976, 10.238], [8.337, 10.475, 7.707], [10.288, 6.881, 9.018], [7.386, 8.302, 8.755], [1.916, 4.002, 9.216], [6.764, 7.669, 14.156], [5.408, 3.419, 7.31], [9.9, 5.67, 8.012], [2.027, 8.696, 11.762], [6.756, 6.663, 12.889], [10.489, 1.35, 7.295], [3.357, 1.663, 6.015], [1.781, 5.129, 10.388], [8.288, 2.269, 6.375], [0.847, 4.736, 11.623], [3.283, 5.541, 10.944], [6.514, 10.361, 12.989], [7.886, 8.098, 10.315], [9.252, 4.658, 5.525], [2.946, 2.609, 7.296], [0.332, 9.541, 5.864], [0.788, 7.996, 12.524], [2.288, 4.052, 7.624], [7.985, 3.82, 6.057], [8.599, 2.178, 9.011], [7.682, 2.669, 10.223], [4.647, 9.438, 7.096], [2.75, 10.166, 9.209], [0.233, 6.815, 5.842], [1.908, 10.267, 7.814], [6.268, 4.406, 8.3], [8.918, 1.454, 7.613], [4.84, 5.424, 5.692], [2.812, 1.977, 14.472], [10.433, 8.205, 8.091], [2.748, 5.806, 13.562], [6.583, 3.778, 9.75], [7.622, 9.087, 7.37], [9.22, 7.179, 10.196], [4.16, 0.255, 6.242], [5.475, 5.844, 8.267], [9.68, 2.431, 12.326], [4.175, 7.852, 6.849], [10.364, 5.351, 6.48], [8.543, 8.26, 6.317], [1.026, 4.237, 6.623], [3.646, 6.313, 12.316], [3.34, 3.332, 15.262], [4.233, 2.712, 5.098], [6.946, 1.399, 10.892], [5.255, 3.833, 5.714], [0.109, 4.23, 20.341], [6.715, 0.755, 23.911], [6.739, 2.373, 19.715], [6.718, 4.255, 23.921], [1.464, 0.753, 23.912], [3.719, 2.321, 17.991], [2.759, 9.496, 23.542], [1.703, 9.527, 15.954], [1.181, 5.911, 19.845], [9.485, 2.503, 22.152], [7.215, 0.528, 18.844], [3.431, 7.936, 12.152], [8.92, 0.971, 12.628], [9.156, 7.755, 23.964], [6.763, 6.002, 21.959], [9.704, 4.262, 17.56], [2.995, 6.91, 16.269], [6.76, 9.505, 21.954], [4.438, 5.907, 19.771], [2.832, 4.549, 19.845], [1.37, 9.118, 18.616], [6.858, 5.457, 15.975], [6.764, 2.512, 21.957], [6.289, 8.488, 17.07], [3.506, 2.502, 19.959], [1.512, 5.999, 21.959], [2.762, 2.499, 23.545], [6.716, 7.756, 23.913], [2.931, 9.325, 19.947], [8.611, 2.851, 19.228], [8.011, 9.502, 23.538], [4.232, 9.498, 22.152], [0.098, 0.753, 22.438], [8.012, 2.501, 23.542], [6.263, 0.791, 16.393], [8.012, 6.002, 23.544], [2.76, 5.997, 23.547], [0.097, 7.752, 22.438], [3.905, 7.749, 23.969], [9.927, 9.454, 19.502], [3.91, 4.247, 23.971], [0.534, 2.797, 18.225], [5.346, 7.749, 22.442], [5.397, 7.718, 20.251], [4.234, 6.0, 22.159], [5.017, 2.301, 16.347], [1.463, 7.749, 23.914], [0.1, 4.252, 22.442], [5.344, 4.016, 20.299], [6.259, 9.134, 18.904], [9.156, 0.75, 23.963], [9.483, 9.503, 22.146], [8.197, 5.398, 18.215], [3.904, 0.744, 23.965], [1.514, 2.509, 21.958], [8.678, 2.758, 16.382], [8.501, 9.994, 15.557], [5.103, 5.683, 17.968], [8.239, 0.869, 16.986], [5.351, 4.252, 22.446], [9.919, 0.084, 17.792], [7.97, 4.065, 14.79], [9.525, 5.097, 15.719], [4.236, 2.502, 22.158], [1.51, 9.5, 21.955], [9.159, 4.25, 23.965], [5.345, 0.75, 22.439], [0.128, 7.672, 20.35], [1.426, 7.786, 16.845], [1.467, 4.252, 23.92], [0.514, 5.994, 17.935], [9.484, 6.002, 22.155], [3.908, 0.937, 15.177], [4.397, 5.508, 15.32], [5.192, 6.05, 12.841], [2.984, 2.041, 12.828], [1.737, 0.904, 17.355], [10.226, 2.52, 19.822], [0.106, 9.829, 14.331], [6.108, 3.277, 14.971], [8.262, 7.407, 16.47], [2.464, 0.816, 19.887], [7.823, 5.485, 13.268], [10.472, 7.638, 15.45], [5.675, 9.635, 14.9], [10.272, 0.806, 20.351], [2.825, 7.184, 19.713], [6.633, 4.898, 17.65], [4.278, 9.627, 18.641], [5.153, 1.207, 20.332], [6.271, 3.175, 17.882], [0.321, 5.764, 13.529]]}, "structure_after_r2SCAN": {"cell_angstrom": [10.5, 10.5, 29.0], "elements": "O O Si O O Si O Si Si O O O Si O O O O O O O O O O Si O O O O O Si Si O Si Si O O O O Si O O O O Si Si O Si Si Si O O Si Si O Si O O O Si O O O Si O Si O O Si O O O Si O O Hf O O O Hf O Hf O O O O O O Hf O O Hf O O O O O Hf O Hf O Hf O Hf O Hf Hf O Hf Hf Hf O Hf O O Hf O O Hf O Hf O Hf O O O O O O O O Hf Hf O Hf O O O O Hf O Hf O O O O La O O La Al La O La O O O La O O Al O O O La", "tags": "10111001000001111011110001100110010111100010001010000010110100100001101012122121121112211211112112221122221222212121212211221221111211122221121211111111111111111111", "positions_angstrom": [[6.91, 7.276, 11.278], [4.267, 9.809, 8.637], [2.118, 1.23, 11.635], [9.758, 3.314, 13.523], [0.598, 1.787, 11.614], [1.011, 0.326, 6.59], [6.202, 9.382, 6.716], [7.537, 0.261, 11.89], [4.406, 6.244, 7.058], [1.91, 1.123, 5.488], [3.037, 5.492, 7.449], [6.726, 3.792, 5.029], [10.164, 8.204, 6.477], [1.19, 6.479, 9.69], [8.175, 9.537, 10.999], [2.107, 10.231, 12.348], [8.742, 3.23, 11.242], [7.624, 4.59, 7.447], [2.155, 8.978, 10.096], [8.447, 8.508, 18.571], [1.385, 1.51, 14.717], [2.718, 0.998, 10.141], [8.337, 10.475, 7.707], [10.288, 6.881, 9.018], [7.386, 8.302, 8.755], [1.923, 3.969, 9.196], [6.82, 7.601, 14.022], [5.408, 3.419, 7.31], [9.9, 5.67, 8.012], [2.118, 8.702, 11.694], [6.79, 6.601, 12.757], [10.489, 1.35, 7.295], [3.357, 1.663, 6.015], [1.807, 5.114, 10.335], [8.288, 2.269, 6.375], [0.89, 4.655, 11.545], [3.313, 5.546, 10.846], [6.452, 10.314, 12.94], [7.893, 8.105, 10.293], [9.252, 4.658, 5.525], [2.946, 2.609, 7.296], [0.332, 9.541, 5.864], [0.854, 8.02, 12.41], [2.288, 4.052, 7.624], [7.985, 3.82, 6.057], [8.599, 2.178, 9.011], [7.656, 2.652, 10.209], [4.647, 9.438, 7.096], [2.764, 10.166, 9.176], [0.233, 6.815, 5.842], [1.908, 10.267, 7.814], [6.268, 4.406, 8.3], [8.918, 1.454, 7.613], [4.84, 5.424, 5.692], [2.865, 1.984, 14.291], [10.433, 8.205, 8.091], [2.78, 5.787, 13.457], [6.571, 3.773, 9.746], [7.622, 9.087, 7.37], [9.232, 7.188, 10.198], [4.16, 0.255, 6.242], [5.475, 5.844, 8.267], [9.709, 2.378, 12.228], [4.175, 7.852, 6.849], [10.364, 5.351, 6.48], [8.543, 8.26, 6.317], [1.026, 4.237, 6.623], [3.684, 6.294, 12.224], [3.424, 3.296, 15.103], [4.233, 2.712, 5.098], [6.916, 1.384, 10.872], [5.255, 3.833, 5.714], [0.281, 4.18, 20.024], [6.916, 0.699, 23.585], [6.905, 2.322, 19.408], [6.919, 4.198, 23.595], [1.664, 0.697, 23.586], [3.882, 2.263, 17.736], [2.96, 9.439, 23.217], [1.864, 9.508, 15.673], [1.348, 5.857, 19.515], [9.686, 2.447, 21.826], [7.39, 0.481, 18.542], [3.51, 7.926, 12.089], [8.883, 0.97, 12.594], [9.357, 7.699, 23.638], [6.964, 5.945, 21.634], [9.834, 4.218, 17.283], [3.293, 7.098, 15.994], [6.96, 9.449, 21.628], [4.588, 5.85, 19.476], [3.003, 4.496, 19.552], [1.528, 9.102, 18.316], [6.949, 5.363, 15.713], [6.965, 2.455, 21.632], [6.395, 8.415, 16.844], [3.664, 2.445, 19.68], [1.712, 5.943, 21.634], [2.962, 2.443, 23.219], [6.916, 7.7, 23.587], [3.097, 9.266, 19.651], [8.764, 2.834, 18.959], [8.212, 9.445, 23.212], [4.432, 9.441, 21.826], [0.298, 0.697, 22.112], [8.213, 2.445, 23.216], [6.353, 0.662, 16.104], [8.213, 5.946, 23.219], [2.961, 5.941, 23.221], [0.298, 7.696, 22.113], [4.106, 7.693, 23.644], [10.082, 9.418, 19.186], [4.11, 4.191, 23.646], [0.673, 2.753, 17.924], [5.546, 7.693, 22.116], [5.551, 7.664, 19.949], [4.435, 5.943, 21.833], [5.162, 2.206, 16.079], [1.664, 7.693, 23.589], [0.301, 4.196, 22.116], [5.526, 3.968, 19.988], [6.413, 9.1, 18.645], [9.357, 0.693, 23.637], [9.684, 9.447, 21.82], [8.323, 5.347, 17.942], [4.105, 0.688, 23.639], [1.715, 2.453, 21.632], [8.781, 2.695, 16.121], [8.654, 9.87, 15.326], [5.23, 5.589, 17.68], [8.348, 0.784, 16.676], [5.552, 4.195, 22.12], [10.052, 0.064, 17.502], [8.036, 3.987, 14.554], [9.591, 5.081, 15.475], [4.437, 2.446, 21.832], [1.711, 9.444, 21.63], [9.36, 4.194, 23.64], [5.546, 0.693, 22.114], [0.313, 7.618, 20.022], [1.628, 7.789, 16.579], [1.668, 4.196, 23.594], [0.721, 5.908, 17.605], [9.685, 5.946, 21.83], [3.935, 0.899, 14.965], [4.487, 5.426, 15.16], [5.227, 5.993, 12.732], [3.011, 2.12, 12.658], [1.892, 0.875, 17.105], [10.376, 2.475, 19.516], [0.182, 9.81, 14.13], [6.192, 3.186, 14.683], [8.375, 7.359, 16.175], [2.64, 0.755, 19.616], [7.88, 5.435, 13.058], [10.624, 7.601, 15.246], [5.512, 9.447, 14.77], [10.449, 0.766, 20.036], [2.985, 7.13, 19.34], [6.771, 4.826, 17.383], [4.432, 9.591, 18.348], [5.342, 1.129, 20.026], [6.421, 3.099, 17.577], [0.343, 5.748, 13.392]]}, "run_times": ["melt and quench of 2 cells with the learned potential PET-MAD, 64 runs (164 atoms): 2,437 to 4,564 s each on 4 vCPUs (AMD EPYC, Intel Xeon).", "r²SCAN relaxation, 128 runs (164 atoms): 139 to 1,220 s each on 16 vCPUs (AMD EPYC, Intel Xeon).", "HSE06 single point, 4 runs (164 atoms): 522 to 1,167 s each on 16 vCPUs (AMD EPYC, Intel Xeon)."]}